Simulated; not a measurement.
{"formula": "MoO3", "space_group": "P6_3/m", "property": "point defect", "of": {"defect": "O vacancy", "site": ["O", "6h", 0.0141, 0.2818, 0.25]}, "method": {"name": "HSE06 supercell at one k-point, with the atoms held where r²SCAN left them after a search in PBEsol, and corrected for its size", "program": "VASP 6.6.1, with our DFT code for the band gap and the permittivities, and pydefect 0.10.1 for the correction", "known_error": "Seven anion vacancies' levels were 0.5 eV from measured ones on average."}, "notes": ["Charges from +2 to −2 were calculated, in a supercell of 72 atoms whose images lie 10.7 Å apart. There, at one mean-value k-point, away from Γ, VASP relaxed nine defect structures with PBEsol, and then, with r²SCAN, the best at each charge that the defect held. A relaxation stops, often at its first step in the second functional, once it is predicted to gain under 4 meV more in the first or 8 meV in the second, and that gain is counted. One that runs out of steps may have up to 50 meV left. The size correction (after Kumagai and Oba) uses a static permittivity of 7.7 to 15.1 by axis. Of three sites it is on the one that is lowest at a charge of +2, by 0.02 and 0.19 eV in PBEsol. Its other charges were started only there, and on another site its levels may differ.", "In such a compound of Mo, HSE06's gap may be too wide as well as too narrow, and the levels' depths err with it.", "The remaining notes are on the crystal's structure and ground state.", "In a wide-gap oxide of Ti, V, Nb, Ta, Mo or W, the gap in r²SCAN is typically 0 to 15% below the measured edge of absorption, by our tests."], "caution": "Some of these results are doubtful; see the notes after them.", "values": {"host_band_gap_eV": 4.32, "stable_charges": [2, 1, 0], "transition_levels": [{"charges": "+2/+1", "above_valence_band_eV": 2.14, "below_conduction_band_eV": 2.18}, {"charges": "+1/0", "above_valence_band_eV": 3.37, "below_conduction_band_eV": 0.96}]}, "structure": {"cell": {"a": 10.745, "c": 3.692}, "sites": [["Mo", "6h", 0.1086, 0.461, 0.25], ["O", "6h", 0.0141, 0.2818, 0.25], ["O", "6h", 0.2153, 0.7155, 0.25], ["O", "6h", 0.5013, 0.422, 0.25]], "relaxed_in": "r²SCAN", "starting_structure": "a calculated one from the Open Quantum Materials Database"}, "ground_state": {"method": "r²SCAN", "program": "our DFT code", "energy_above_hull_meV_per_atom": 45, "magnetic_order": "none"}, "notes_on_the_results": {"notes": ["VASP then ran HSE06 on four of the defect's structures and on the perfect cell, with the atoms held. Those are the states that were stable in r²SCAN or might become so, and the hybrid hasn't tested any other charge. The valence-band top is the perfect cell's highest level, moved by r²SCAN's step from its k-point to the true top, and the gap of 4.3 eV is HSE06's by our DFT code.", "As the Fermi level rises through the gap, the defect's charge goes from +2 to +1, then 0. (+2/+1) lies 2.14 eV above the valence-band top and 2.18 eV below the conduction-band bottom. (+1/0) lies 3.37 eV above the valence-band top and 0.96 eV below the conduction-band bottom. No negative state was found to be stable in the gap.", "Counting from the valence-band top, the study from r²SCAN's energies, in the same gap, has (+2/+1) at 1.97 eV; (+1/0) unsettled at 3.54 eV. That study's energy at a charge of +1 isn't plain r²SCAN's, whose self-interaction tends to spread a carrier. The trapped electron's energy is taken from its orbital, as calculated in the same structure without that carrier.", "At a charge of +2, its nearest Mo (at first 1.67 Å away) moves about 0.6 Å outwards. At a charge of +1, with one unpaired electron and 68% of the atoms' spin on one Mo, its nearest Mo (at first 1.67 Å away) moves about 0.65 Å outwards. At a charge of 0, its nearest Mo (at first 1.67 Å away) moves about 0.65 Å outwards.", "At a charge of +1, HSE06 leaves a force of 1.5 eV/Å, net of any in the perfect cell, on an atom, so that state might gain up to some tenths of an eV by relaxing. With self-interaction taken out, the study in r²SCAN traps an electron 2.35 eV from the conduction-band bottom, at a charge of +1. Methods can differ by half an eV or more on such a carrier, even on one structure.", "The remaining notes are on the crystal's structure and ground state.", "The crystal lies 45 meV per atom above another structure of this formula, one from the Materials Project in space group P2_1/c.", "Another structure of this formula, a measured one (COD 9014987) in space group Pnma, lies 17 meV per atom below the crystal."]}, "run_times": {"this_property": ["Our DFT code, r²SCAN single point (24 atoms, 54 k-points): 16 s on 4 vCPUs (Intel Xeon).", "Our DFT code, HSE06 single point with band energies, 2 runs (24 atoms, 20 k-points): 56 s (bands at 1 k-point) and 1.8 min (bands at 2 k-points) on 16 vCPUs (Intel Xeon).", "Our DFT code, r²SCAN single point with band energies (24 atoms, 72 k-points, bands at 4 k-points): 12 s on 4 vCPUs (Intel Xeon).", "Our DFT code, r²SCAN DFPT Γ-point phonons, permittivity and Born charges with their ground state (24 atoms, 54 k-points, further k-points of its own for the field's response): 58 s on 16 vCPUs (AMD EPYC).", "pydefect, finite-size charge corrections, 17 runs: 2 to 3 s each on 4 vCPUs, summing to 38 s.", "Its runs, timed or not, include those on the perfect crystal, and the semilocal search for the defect's structures."]}}